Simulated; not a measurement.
{"formula": "NiCrAsO6", "space_group": "P4_2nm", "property": "Bader charges", "method": {"name": "r²SCAN+U (U = 2.4 eV on Ni and 1 eV on Cr), with Bader's analysis of the density", "program": "our DFT code", "known_error": "In our tests on over 100 crystals, our DFT code's and VASP's mean charges of an element differed by 0.01 e in the median, and by about 0.3 e at most, in perchlorates, where our DFT code's match a calculation with all the electrons."}, "notes": ["A Bader charge is not an oxidation state: in a salt it's usually smaller, and in an alloy it also counts how the atoms share the space.", "Our own script averages the atoms' charges, and gives any maximum of the density on a bond between two like atoms of a non-metal or metalloid to those atoms.", "Electrons between the atoms, as in an electride, count as an atom's unless the density has a maximum there.", "The remaining notes are on the crystal's structure and ground state.", "r²SCAN+U can choose the wrong magnetic order, or give one to a crystal that really has none."], "caution": "The crystal's structure or ground state is in some doubt; see the notes after the results.", "structure": {"cell": {"a": 4.389, "c": 8.723}, "sites": [["Ni", "2a", 0, 0, 0], ["Cr", "2a", 0, 0, 0.3324], ["As", "2a", 0, 0, 0.6658], ["O", "4c", 0.1875, 0.1875, 0.5032], ["O", "4c", 0.1988, 0.1988, 0.8233], ["O", "4c", 0.2074, 0.2074, 0.171]], "relaxed_in": "r²SCAN+U (U = 2.4 eV on Ni and 1 eV on Cr)", "starting_structure": "a calculated one from the Alexandria database"}, "values": {"mean_charges_e": {"Ni": 1.49, "Cr": 2.14, "As": 2.9, "O": -1.09}, "mean_basin_volumes_Å3": {"Ni": 7.6, "Cr": 6.6, "As": 5.9, "O": 10.6}}, "ground_state": {"method": "r²SCAN+U", "program": "our DFT code", "energy_above_hull_meV_per_atom": 110, "magnetic_order": "ferromagnetic"}, "notes_on_the_results": {"notes": ["The remaining notes are on the crystal's structure and ground state.", "The crystal comes out as a metal with its U, which suits insulators: a U favours moments, and an order of charges or orbitals that would open a gap can be missed."]}, "run_times": {"this_property": ["Our DFT code, r²SCAN+U single point with Bader charges (18 atoms, 512 k-points, spin-polarised): 99 s on 16 vCPUs (Intel Xeon)."]}}